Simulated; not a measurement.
{"formula": "C6H22CuN4O8", "space_group": "P-1", "property": "orbital make-up of the electronic states", "method": {"name": "r²SCAN+rVV10, with Löwdin's projections of the states", "program": "our DFT code", "known_error": "In our tests on 61 crystals, our DFT code and VASP agreed within 0.05 eV on a centre and 1 point on a share nine times in ten, but another choice of orbitals often changes a share by 10 to 60% of itself, and typically moves a centre by 0.1 eV, or by 0.3 for an early metal's d and 0.7 for a metal's p."}, "notes": ["Our DFT code projects the states on free atoms' orbitals, made orthogonal by Löwdin's method, and our own script averages over energy, so counts and shares are approximate.", "A shell's centre is the mean energy of the middle 80% of its filled states, over all its element's atoms, and its marks are the means around their 10% and 90% points. Its count includes its share of the bonds, so a formally empty shell has one too.", "Energies are from the valence-band top, and states are counted down to −12 eV. A shell may have gaps between its marks, so its centre is a mean and needn't be a level. Weight in a distant band can pull a mark far out, and the centre too.", "The shares of the highest filled and the lowest empty state are means over any states that are degenerate with them. Those within 0.3 eV can differ, since a flatter band nearby can outweigh that state.", "The rest of the states lies in shells that aren't named, such as most elements' outer s, or in no orbital, as between the atoms. Most metals' empty p shells aren't projected on, so their neighbours' counts and shares take in part of that weight.", "The remaining notes are on the crystal's structure and ground state.", "Without a U, the gap in r²SCAN+rVV10 of a compound with moments on an open d shell can be several times too narrow.", "r²SCAN+rVV10 can choose the wrong magnetic order, or give one to a crystal that really has none."], "caution": "Some of these results are doubtful; see the notes after them.", "values": {"filled_shells": {"N 2p": {"electrons_per_atom": 4.1, "centre_eV": -6.17, "lower_mark_eV": -9.3, "upper_mark_eV": -2.5}, "H 1s": {"electrons_per_atom": 0.5, "centre_eV": -7.12, "lower_mark_eV": -10.2, "upper_mark_eV": -3.8}, "Cu 3d": {"electrons_per_atom": 9.3, "centre_eV": -2.2, "lower_mark_eV": -4.5, "upper_mark_eV": -0.8}, "C 2p": {"electrons_per_atom": 2.4, "centre_eV": -6.42, "lower_mark_eV": -10.0, "upper_mark_eV": -3.4}, "O 2p": {"electrons_per_atom": 4.9, "centre_eV": -4.33, "lower_mark_eV": -8.4, "upper_mark_eV": -1.8}}, "shares_within_0.3_eV_of_the_valence_band_top_percent": {"N 2p": 50, "Cu 3d": 33, "O 2p": 4, "C 2p": 3, "H 1s": 2, "the rest": 9}, "shares_within_0.3_eV_of_the_conduction_band_bottom_percent": {"Cu 3d": 56, "N 2p": 32, "C 2p": 2, "O 2p": 1, "H 1s": 1, "the rest": 8}, "shares_of_the_highest_filled_state_percent": {"N 2p": 49, "Cu 3d": 31, "O 2p": 7, "C 2p": 3, "H 1s": 2, "the rest": 8}, "shares_of_the_lowest_empty_state_percent": {"Cu 3d": 56, "N 2p": 31, "C 2p": 2, "H 1s": 1, "O 2p": 1, "the rest": 9}, "other_spins_edge_below_the_valence_band_top_eV": 0.49, "other_spins_edge_above_the_conduction_band_bottom_eV": 2.37, "top_and_bottom_have_opposite_spins": true}, "structure": {"cell": {"a": 6.385, "b": 7.252, "c": 7.682, "alpha": 111.48, "beta": 94, "gamma": 108.54}, "sites": [["N", "2i", 0.1351, 0.8785, 0.1572], ["N", "2i", 0.2838, 0.1125, 0.9132], ["H", "2i", 0.0129, 0.7194, 0.3368], ["H", "2i", 0.136, 0.9904, 0.6255], ["H", "2i", 0.1309, 0.4119, 0.906], ["H", "2i", 0.192, 0.329, 0.3953], ["H", "2i", 0.2097, 0.4577, 0.2698], ["H", "2i", 0.2308, 0.7945, 0.0949], ["H", "2i", 0.2393, 1.0052, 0.2783], ["H", "2i", 0.1856, 0.6648, 0.7021], ["H", "2i", 0.3536, -0.0022, 0.8753], ["H", "2i", 0.4007, 0.2494, 0.0168], ["H", "2i", 0.4161, 0.693, 0.6345], ["Cu", "1a", 0, 0, 0], ["C", "2i", 0.0491, 0.2563, 0.7862], ["C", "2i", 0.2199, 0.1474, 0.7442], ["C", "2i", 0.4202, 0.273, 0.6832], ["O", "2i", 0.1001, 0.3491, 0.3018], ["O", "2i", 0.3491, 0.7147, 0.7476], ["O", "2i", 0.3841, 0.2584, 0.5139], ["O", "2i", 0.3964, 0.6206, 0.1975]], "relaxed_in": "r²SCAN+rVV10", "starting_structure": "a measured one from the Crystallography Open Database"}, "ground_state": {"method": "r²SCAN+rVV10", "program": "our DFT code", "energy_above_hull_meV_per_atom": 83, "magnetic_order": "ferromagnetic", "kind_of_order_is_decided_in_this_method": false}, "notes_on_the_results": {"notes": ["What a shell has below the lowest energy that is counted, as in the 2s bands of N, O and F, is left out, so its count can be short. That limit may run through a band here, so the marks and centres of H 1s may depend on it.", "The remaining notes are on the crystal's structure and ground state.", "Its volume ends 6% smaller than in the measured structure from which it began. The calculation leaves out thermal and zero-point expansion.", "The magnetic order is undecided, since the lowest states are too close to rank with confidence."]}, "run_times": {"this_property": ["Our DFT code, r²SCAN+rVV10 single point with density of states (41 atoms, 80 k-points, 720-point k-mesh for the density of states, spin-polarised): 2.8 min on 16 vCPUs (Intel Xeon)."]}}